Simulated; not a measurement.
{"material": "amorphous Hf₄₉Ta₂₃Mg₁₇Al₁₁ oxide", "nominal_atomic_percent": {"Al": 3.81, "Hf": 16.96, "Mg": 5.88, "O": 65.4, "Ta": 7.96}, "how_its_cells_were_made": "The learned potential PET-MAD-S 1.6 cooled 6 melts of about 101 atoms (starting temperature 4400 K) at 96 to 97 K/ps, with its pressure corrected to DFT's, to 45% of their starting temperature, and then to 300 K in a few ps. VASP, in r²SCAN+rVV10 without spin, then relaxed each glass's atoms and volume at 0 K. Springs kept the hot anions from pairing. So fast a quench leaves more disorder than a real glass has, and the composition may really crystallise or unmix.", "cell": "Number 3 of 6. One cell's values scatter about the glass's.", "atoms_in_the_cell": {"Al": 4, "Hf": 17, "Mg": 6, "O": 66, "Ta": 8}, "structure": {"method": "A learned potential's quench, last relaxed in r²SCAN+rVV10 by our DFT code.", "cubic_cell_side_angstrom": 10.855, "positions_angstrom": {"Al": [[2.52, 9.53, 9.71], [3.49, 8.06, 3.62], [0.37, 6.76, 7.0], [4.58, 0.87, 10.12]], "Hf": [[2.15, 2.33, 6.16], [6.64, 9.14, 4.73], [1.02, 3.74, 9.17], [0.19, 5.21, 1.87], [2.69, 3.18, 1.16], [8.91, 10.63, 2.75], [7.82, 2.55, 3.75], [8.64, 7.97, 0.91], [5.33, 9.77, 1.47], [7.52, 5.77, 3.82], [7.92, 1.03, 10.78], [4.04, 10.11, 6.73], [6.47, 1.21, 7.3], [9.52, 3.9, 6.55], [4.27, 1.56, 3.96], [0.17, 8.22, 3.73], [0.51, 7.39, 10.0]], "Mg": [[8.59, 9.57, 8.7], [5.58, 3.46, 1.03], [8.68, 5.95, 8.62], [1.57, 0.05, 3.3], [2.89, 6.54, 8.12], [4.57, 4.81, 3.82]], "O": [[3.25, 3.87, 5.12], [2.43, 7.79, 9.79], [7.85, 1.35, 2.07], [4.84, 7.26, 10.22], [4.3, 0.0, 2.79], [7.05, 3.93, 2.51], [1.71, 4.24, 2.83], [4.91, 0.5, 8.42], [0.05, 7.14, 1.09], [8.59, 6.11, 2.05], [9.61, 1.49, 3.95], [9.79, 5.84, 6.98], [6.77, 8.97, 8.92], [9.7, 3.76, 1.83], [1.32, 4.54, 0.31], [7.58, 7.43, 4.84], [6.13, 10.29, 6.36], [4.19, 8.26, 7.62], [0.18, 8.01, 5.71], [8.61, 4.24, 4.67], [4.66, 8.78, 4.76], [0.61, 3.76, 5.56], [2.28, 1.54, 4.29], [4.23, 2.44, 10.84], [8.56, 10.01, 0.66], [9.91, 1.46, 10.77], [2.38, 3.33, 7.88], [9.31, 8.59, 2.76], [10.35, 3.17, 8.17], [6.21, 1.85, 4.64], [3.95, 1.18, 6.06], [6.66, 8.04, 0.99], [1.93, 1.38, 1.73], [3.7, 10.29, 10.72], [0.08, 10.18, 4.65], [5.59, 2.99, 7.44], [6.79, 9.83, 2.88], [4.21, 8.08, 1.96], [7.85, 4.26, 7.66], [4.32, 3.08, 2.65], [0.32, 6.16, 3.76], [1.89, 6.13, 6.35], [1.59, 2.12, 10.29], [7.0, 6.51, 7.82], [3.18, 6.34, 3.97], [6.02, 4.96, 5.26], [9.7, 10.09, 7.14], [8.45, 1.93, 6.28], [10.82, 10.73, 2.04], [4.02, 5.03, 1.06], [4.64, 5.68, 7.97], [5.76, 6.16, 2.93], [0.89, 9.87, 10.38], [2.33, 10.21, 8.06], [9.35, 5.23, 10.34], [7.33, 2.97, 10.83], [0.63, 0.92, 6.52], [7.75, 0.69, 8.78], [8.35, 10.32, 4.81], [6.59, 5.41, 0.35], [9.31, 7.91, 9.75], [2.4, 9.61, 5.65], [1.94, 8.82, 3.18], [6.01, 0.38, 0.23], [0.58, 8.24, 8.03], [0.94, 5.84, 8.76]], "Ta": [[0.87, 9.68, 6.72], [1.83, 5.1, 4.7], [8.25, 4.44, 0.77], [9.67, 0.57, 5.68], [5.65, 7.6, 8.6], [6.07, 4.75, 7.12], [0.65, 0.7, 0.42], [5.16, 6.51, 1.11]]}}, "density": {"method": "The volume that VASP's r²SCAN+rVV10 gave after the learned potential's quench.", "known_error": "It was 4% from the measured density (root mean square) in 45 oxide glasses and dense films.", "g_per_cm3": 7.52}, "thermal_conductivity": {"method": "Calculated by the harmonic theory of Allen and Feldman, in r²SCAN+rVV10 without spin, by our plane-wave PAW DFT code. That relaxed the cell's atoms again at its volume, to 0.003 eV/Å, and found its force constants by perturbation theory, at 500 eV and Γ. They were interpolated to 4×4×4 wavevectors, with the long-ranged forces of the Born charges. A mode's diffusivity sums its couplings to the others by the heat flux, and we gave that sum's delta function a Gaussian's standard deviation of 1.2 meV, which is four spacings of the lower half of the modes. The modes have Bose–Einstein statistics, and the structure is frozen at every temperature. Anharmonicity, the long free paths of sound waves, any electrons' heat and a film's interfaces are left out.", "known_error": "It usually reads low, and it failed its check on films. For about 55 bulk oxide glasses at room temperature, it gave a median 0.8 of the measured value, and 0.65 to 1.1 for eight in ten. About a quarter of those were measured as diffusivities, which we multiplied by our own heat capacities. For 19 oxide and nitride films the median was 0.8 too, but that range was 0.5 to 1.6, and it predicted the changes between one laboratory's films no better than assuming none. In–Zn and In–Ga–Zn oxides read 0.45 to 0.75, and no oxide of Hf or Zr could be checked. Other temperatures are nearly unchecked, and the cold values can be much lower still, as Si₃N₄'s was at 100 K.", "at_300_k_w_per_m_k": 0.747, "along_x_y_and_z_at_300_k_w_per_m_k": [0.777, 0.778, 0.687], "by_temperature_w_per_m_k": {"100 K": 0.369, "150 K": 0.508, "200 K": 0.613, "250 K": 0.691, "300 K": 0.747, "400 K": 0.819, "500 K": 0.861, "600 K": 0.886}}, "dielectric_response": {"method": "Perturbation theory in r²SCAN+rVV10 by our DFT code, on a shifted 2×2×2 mesh, with the ions' part from the harmonic modes at Γ. One soft mode can dominate that part in a cell.", "known_error": "These weren't themselves checked against measurements. In 356 oxide cells both constants were a median 2% above those of a method in VASP, whose static constant erred by about 25% against measured oxides. That one was 1.6 to 1.8 times too high for five of nine films with much La or Zr, and only 0.4 to 0.6 of the four highest measured constants, those of Nb₂O₅, SrTa₂O₆, LaLuO₃ and a bismuth borate.", "electronic_dielectric_constant": 3.91, "static_dielectric_constant": 16.6, "mean_born_charges_e": {"Al": 3.04, "Hf": 4.93, "Mg": 2.22, "O": -2.33, "Ta": 5.55}}, "run_times": ["r²SCAN+rVV10 relaxation, perturbation theory with a field and Allen–Feldman sums in our DFT code (101 atoms): 528 s on 16 vCPUs (AMD EPYC)."]}